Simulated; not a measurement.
{"formula": "CaVSeO6", "space_group": "P-31c", "property": "lattice thermal conductivity", "of": {"temperature_K": 300}, "method": {"name": "harmonic phonons by finite displacements in r²SCAN", "program": "Our DFT code for the forces and phonopy 4.13 for the interpolation, with our own scripts for the force constants and sums", "known_error": "In our tests of r²SCAN, 11 of 136 crystals with a measured structure had an imaginary mode, and in 7 crystals whose lowest mode was at 20i to 73i cm⁻¹, VASP's lay within 9 cm⁻¹ of it."}, "notes": ["Its magnetic state has less symmetry than its space group, as has any distortion that comes with it, which can split modes, and where it makes two kinds of one named point, the softer is listed.", "The remaining notes are on the crystal's structure and ground state.", "r²SCAN can choose the wrong magnetic order, or give one to a crystal that really has none."], "caution": "The crystal's structure or ground state is in some doubt; see the notes after the results.", "structure": {"cell": {"a": 4.958, "c": 9.994}, "sites": [["Ca", "2b", 0, 0, 0], ["V", "2c", "1/3", "2/3", 0.25], ["Se", "2d", "2/3", "1/3", 0.25], ["O", "12i", 0.0164, 0.3907, 0.6464]], "relaxed_in": "r²SCAN", "starting_structure": "a calculated one from the Alexandria database"}, "values": {"conductivity_W_per_m_K": null}, "ground_state": {"method": "r²SCAN", "program": "our DFT code", "energy_above_hull_meV_per_atom": 140, "magnetic_order": "antiferromagnetic"}, "notes_on_the_results": {"notes": ["No conductivity was calculated, since the Boltzmann equation needs every phonon to be real.", "There are imaginary modes at 4 of the 8 wavevectors that were calculated. The lowest calculated mode is 49i cm⁻¹ at M. It has 40% of its kinetic energy on Se, 29% on V and 25% on O. So the crystal would distort at 0 K, unless zero-point motion prevents it. Heat can make such a structure stable, which harmonic phonons can't show. The interpolation between the waves goes down to 76i cm⁻¹, which may be its own error.", "The remaining notes are on the crystal's structure and ground state.", "In its magnetic order, a distortion strains the crystal by up to 0.2%, which is averaged out in the structure that is given.", "Without a U, the gap in r²SCAN of a compound with moments on an open d shell can be several times too narrow."]}, "run_times": {"this_property": ["Our DFT code, r²SCAN single point, 259 runs (spin-polarised): from 51 s (36 atoms, 160 k-points) to 9.7 min (72 atoms, 80 k-points) on 16 vCPUs, summing to 15 h.", "Our DFT code, PBEsol+U single point, 3 runs (36 atoms, spin-polarised): from 14 s (24 k-points) to 68 s (100 k-points) on 16 vCPUs (Intel Xeon), summing to 97 s.", "Our DFT code, PBEsol+U search for the lowest filling of the orbitals (36 atoms, 9 k-points, spin-polarised, light settings): 3.0 min on 4 vCPUs (Intel Xeon).", "Our DFT code, PBEsol+U relaxation (36 atoms, 24 k-points, spin-polarised, 6 steps): 40 s on 16 vCPUs (Intel Xeon).", "Our DFT code, PBEsol+U single point with band energies, 3 runs (36 atoms, 100 k-points, spin-polarised): from 62 s (bands at 30 k-points) to 2.4 min (bands at 125 k-points) on 16 vCPUs (Intel Xeon), summing to 5.3 min.", "Our DFT code, PBEsol+U DFPT permittivity and Born charges with their ground state (36 atoms, 60 k-points, further k-points of its own for the field's response, spin-polarised): 3.1 min on 16 vCPUs (Intel Xeon).", "phonopy, phonon spectrum and thermal properties from given force constants (18 atoms): 11 s on 4 vCPUs (AMD EPYC).", "phonopy, phonon density of states from given force constants (18 atoms): 6 s on 4 vCPUs (AMD EPYC).", "Together these used 239 vCPU-hours."]}}